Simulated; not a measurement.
{"formula": "La2SiO5", "space_group": "P2_1/c", "property": "vacancy", "of": {"defect": "O vacancy", "site": ["O", "4e", 0.2322, 0.2476, 0.2987], "charge": 0}, "method": {"name": "r²SCAN supercell, relaxed in a fixed cell", "program": "dft", "known_error": "In 25 pure metals the vacancy's energy was 0.3 eV from the measured one on average and up to 1.1 eV off, and O's in twelve oxides 0.8 eV and up to 1.9; no alloy or metallic compound was checked, and of magnetic compounds only two oxides, whose O vacancies were 0.3 and 0.9 eV too high."}, "notes": ["It is in a supercell of 96 atoms that repeats every 10.5 Å.", "In the compound the chemical potential of O is at most its element's, and wherever it is lower, the vacancy costs less by as much.", "Only the neutral defect was calculated, though in a crystal with a gap a charged one may cost less.", "An element's sites are numbered in the order in which the structure lists them.", "The remaining notes are on the crystal's structure and ground state.", "A crystal with this formula and space group has been made, but this one began from another, predicted structure, and needn't have the same arrangement of atoms.", "The gap in r²SCAN is typically 20 to 30% too narrow, by our tests."], "structure": {"cell": {"a": 4.28, "b": 10.501, "c": 10.494, "beta": 90.72}, "sites": [["La", "4e", 0.2398, 0.0626, 0.139], ["La", "4e", 0.2447, 0.7081, 0.0787], ["Si", "4e", 0.3325, 0.1359, 0.7004], ["O", "4e", 0.2322, 0.2476, 0.2987], ["O", "4e", 0.2336, 0.5137, 0.2216], ["O", "4e", 0.2471, 0.5973, 0.4821], ["O", "4e", 0.2617, 0.1863, 0.5557], ["O", "4e", 0.2928, 0.6339, 0.7675]], "relaxed_in": "r²SCAN", "starting_structure": "a calculated one from the Alexandria database"}, "values": {"formation_energy_with_its_atom_put_in_its_element_eV": 6.16, "the_same_with_no_atom_moved_eV": 6.44, "element_as": "O₂ molecules", "change_of_net_moment_muB": 0.0}, "ground_state": {"method": "r²SCAN", "program": "dft", "energy_above_hull_meV_per_atom": 66, "magnetic_order": "none"}, "notes_on_the_results": {"notes": ["Of the sites that DFT relaxed, the cheapest is O1.", "Relaxing moves the nearest atom, Si, by 0.22 Å inwards.", "The crystal's gap in r²SCAN is 4.98 eV, and the vacancy leaves 2.0 electrons in it, about 2.3 eV above the valence band. Its empty levels lie down to about 0.2 eV under the conduction band.", "A learned potential (PET-OMat) gave DFT its first guesses, and found no other low minimum by pushing the atoms around this vacancy. DFT also started from the undistorted crystal, and that gave the form that counts. Also relaxed: O4 from the undistorted crystal, 0.02 eV higher (its largest move is Si's 0.17 Å and its highest filled level lies about 1.9 eV above the valence band); O2 from the undistorted crystal, 0.03 eV higher (its largest move is Si's 0.16 Å and its highest filled level lies about 2.2 eV above the valence band); O4 from its first guess, whose vacancy moves to a neighbouring O5 site, 0.34 eV higher. A further site was relaxed only with that potential, which puts O3 higher, though it can misrank them.", "The remaining notes are on the crystal's structure and ground state.", "The crystal lies 66 meV per atom above another structure of this formula, one from the Materials Project in space group P2_1/c too but with its atoms arranged differently."]}, "run_times": {"this_property": ["The learned potential PET-OMat, relaxations of a supercell with a vacancy (95 atoms, 5 defect positions): 3.4 min on 16 vCPUs (AMD EPYC).", "r²SCAN relaxation in a fixed cell, 10 runs (6 k-points): from 36 s (95 atoms, 6 steps) to 3.5 min (95 atoms, 15 steps) on 16 vCPUs (Intel Xeon), summing to 19 min.", "r²SCAN single point, 29 runs: from 27 s (32 atoms, 54 k-points) to 4.2 min (95 atoms, 6 k-points, spin-polarised) on 16 vCPUs, summing to 45 min.", "r²SCAN single point (32 atoms, 18 k-points): 38 s on 4 vCPUs (Intel Xeon).", "Together these used 18 vCPU-hours.", "Its runs, timed or not, include those on the perfect crystal, but not any shared ones behind its element's energy."]}}